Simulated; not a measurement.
{"formula": "Sc4MgAl3", "space_group": "P4/mmm", "property": "orbital make-up of the electronic states", "method": {"name": "r²SCAN, with Löwdin's projections of the states", "program": "our DFT code", "known_error": "In our tests on 61 crystals, our DFT code and VASP agreed within 0.05 eV on a centre and 1 point on a share nine times in ten, but another choice of orbitals often changes a share by 10 to 60% of itself, and typically moves a centre by 0.1 eV, or by 0.3 for an early metal's d and 0.7 for a metal's p."}, "notes": ["Our DFT code projects the states on free atoms' orbitals, made orthogonal by Löwdin's method, and our own script averages over energy, so counts and shares are approximate.", "A shell's centre is the mean energy of the middle 80% of its filled states, over all its element's atoms, and its marks are the means around their 10% and 90% points. Its count includes its share of the bonds, so a formally empty shell has one too.", "Energies are from the Fermi level, and states are counted down to −17 eV. A shell may have gaps between its marks, so its centre is a mean and needn't be a level. Weight in a distant band can pull a mark far out, and the centre too.", "Densities of states are of both spins, and are converged to about 5%, except beside narrow peaks and in dips. Those at the Fermi level are averaged over about 0.1 eV, so beside a steep edge they take in its tail.", "The rest of the states lies in shells that aren't named, such as most elements' outer s, or in no orbital, as between the atoms. Most metals' empty p shells aren't projected on, so their neighbours' counts and shares take in part of that weight.", "The d shell of Sc is wide enough to take in part of the neighbours' states, so its weight in the filled states and at the Fermi level can be too high."], "values": {"filled_shells": {"Sc 3d": {"electrons_per_atom": 2.0, "centre_eV": -1.54, "lower_mark_eV": -4.2, "upper_mark_eV": -0.2}, "Al 3p": {"electrons_per_atom": 2.6, "centre_eV": -2.38, "lower_mark_eV": -5.1, "upper_mark_eV": -0.9}}, "states_at_the_fermi_level_per_eV_per_atom": 0.54, "mean_states_per_eV_per_atom_in_ranges_from_the_fermi_level": {"−1.5 to 0 eV": 0.59, "−0.3 to 0 eV": 0.57, "0 to 0.3 eV": 0.45, "0 to 1.5 eV": 0.95}, "shares_at_the_fermi_level_percent": {"Sc 3d": 77, "Al 3p": 10, "the rest": 13}, "states_at_the_fermi_level_per_eV_per_atom_of_its_element": {"Sc 3d": 0.83, "Al 3p": 0.15}}, "structure": {"cell": {"a": 4.82, "c": 6.873}, "sites": [["Sc", "4i", 0, 0.5, 0.2548], ["Mg", "1a", 0, 0, 0], ["Al", "1b", 0, 0, 0.5], ["Al", "1c", 0.5, 0.5, 0], ["Al", "1d", 0.5, 0.5, 0.5]], "relaxed_in": "r²SCAN", "starting_structure": "a calculated one from the Alexandria database"}, "ground_state": {"method": "r²SCAN", "program": "our DFT code", "energy_above_hull_meV_per_atom": 6, "magnetic_order": "none"}, "notes_on_the_results": {"notes": ["Within 1.5 eV of the Fermi level the density of states, per eV and atom and averaged over about 0.1 eV, is highest (1.58) at +1.35 eV. Within 1.5 eV of the Fermi level it is lowest (0.38) at +0.25 eV."]}, "run_times": {"this_property": ["Our DFT code, r²SCAN single point with density of states (8 atoms, 320 k-points, 1,960-point k-mesh for the density of states): 10 s on 16 vCPUs (AMD EPYC)."]}}